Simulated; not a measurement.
{"formula": "HgZnSe2", "space_group": "I-42d", "property": "Seebeck coefficient against doping and temperature", "of": {"carriers": "holes"}, "method": {"name": "Boltzmann equation at a constant relaxation time, on r²SCAN's bands with spin–orbit coupling and without rVV10", "program": "The DFT code and BoltzTraP2 26.3.1", "known_error": "In our tests on 18 doped crystals with gaps under 1 eV in r²SCAN, it missed 76 measured coefficients by 24 μV/K in the median, and nine in ten by under 100."}, "notes": ["BoltzTraP2 interpolated the bands from 127 k-points that symmetry leaves distinct, and misses further points near the edges by about 1 meV.", "The undoped values hang on the gap, and the coefficient above all on the assumption that electrons and holes have the same relaxation time. At 300 K they hold only for a perfect crystal, since a real one's defects can outnumber so few carriers.", "Each mass is that of one parabolic band with as many holes and the same conductivity or Seebeck coefficient. Those are of the holes alone, and count the undoped crystal's own among them.", "The values without an axis are for grains of all orientations side by side.", "While one sign of carrier conducts, the coefficient depends on how the relaxation time changes with energy, and not on its length. The second set of values has scattering in proportion to the density of states, which in doped crystals missed measurements by more, nearly always falling short, and sometimes had the wrong sign.", "Doping only moves the Fermi level in the static crystal's bands, which is crude at 10²¹ per cm³. Phonon drag and polarons are left out, and whether the crystal can be so doped or so heated isn't calculated."], "caution": "Some of these results are doubtful; see the notes after them.", "structure": {"cell": {"a": 5.914, "c": 11.631}, "sites": [["Hg", "4a", 0, 0, 0], ["Zn", "4b", 0, 0, 0.5], ["Se", "8d", 0.2815, 0.25, 0.125]], "relaxed_in": "r²SCAN+rVV10", "starting_structure": "a calculated one from the Alexandria database"}, "values": {"net_doping_per_cm3": [1e+18, 1e+19, 1e+20, 1e+21], "seebeck_coefficient_microvolt_per_K": {"300 K": [483, 291, 126, 49], "600 K": [339, 397, 216, 94], "900 K": [-126, 344, 280, 131]}, "seebeck_coefficient_with_scattering_by_density_of_states_microvolt_per_K": {"300 K": [388, 208, 75, 19], "600 K": [-402, 136, 139, 40], "900 K": [-214, -296, 105, 63]}, "seebeck_coefficient_by_axis_microvolt_per_K": {"a": {"300 K": [489, 295, 126, 50], "600 K": [335, 397, 216, 94], "900 K": [-130, 341, 281, 131]}, "c": {"300 K": [473, 284, 127, 49], "600 K": [347, 395, 216, 93], "900 K": [-118, 348, 280, 131]}}, "conductivity_over_relaxation_time_1e18_per_ohm_m_s": {"300 K": [0.041, 0.4, 3.8, 32], "600 K": [0.05, 0.37, 3.6, 32], "900 K": [0.35, 0.41, 3.4, 31]}, "conductivity_over_relaxation_time_by_axis_1e18_per_ohm_m_s": {"a": {"300 K": [0.039, 0.39, 3.8, 31], "600 K": [0.049, 0.36, 3.5, 31], "900 K": [0.35, 0.4, 3.3, 31]}, "c": {"300 K": [0.044, 0.43, 3.9, 33], "600 K": [0.051, 0.39, 3.7, 33], "900 K": [0.35, 0.42, 3.5, 32]}}, "undoped_seebeck_coefficient_microvolt_per_K": {"300 K": -558, "600 K": -271, "900 K": -179}, "undoped_seebeck_coefficient_with_scattering_by_density_of_states_microvolt_per_K": {"300 K": -629, "600 K": -294, "900 K": -187}, "undoped_seebeck_coefficient_by_axis_microvolt_per_K": {"a": {"300 K": -563, "600 K": -273, "900 K": -181}, "c": {"300 K": -548, "600 K": -266, "900 K": -173}}, "undoped_conductivity_over_relaxation_time_1e18_per_ohm_m_s": {"300 K": 0.00055, "600 K": 0.072, "900 K": 0.44}, "undoped_conductivity_over_relaxation_time_by_axis_1e18_per_ohm_m_s": {"a": {"300 K": 0.00055, "600 K": 0.072, "900 K": 0.44}, "c": {"300 K": 0.00056, "600 K": 0.072, "900 K": 0.44}}, "undoped_carriers_of_each_sign_per_cm3": {"300 K": 1000000000000000.0, "600 K": 1.7e+17, "900 K": 1.3e+18}, "fermi_level_below_the_valence_band_top_eV": {"300 K": [-0.07, -0.01, 0.08, 0.29], "600 K": [-0.21, -0.09, 0.05, 0.28], "900 K": [-0.33, -0.2, -0.01, 0.26]}, "conductivity_mass_in_electron_masses": {"300 K": [0.69, 0.7, 0.74, 0.88], "600 K": [0.76, 0.76, 0.79, 0.89], "900 K": [0.81, 0.82, 0.83, 0.91]}, "seebeck_mass_in_electron_masses": {"300 K": [0.92, 0.95, 1.0, 1.7], "600 K": [1.1, 1.1, 1.2, 1.7], "900 K": [1.3, 1.3, 1.4, 1.7]}, "highest_power_factor_over_relaxation_time_1e10_W_per_m_K2_s": {"300 K": 7.8, "600 K": 28, "900 K": 54}, "doping_at_that_power_factor_per_cm3": {"300 K": 1e+21, "600 K": 1e+21, "900 K": 1e+21}, "seebeck_coefficient_at_that_power_factor_microvolt_per_K": {"300 K": 49, "600 K": 94, "900 K": 131}, "with_a_coefficient_of_at_least_100_microvolt_per_K": {"highest_power_factor_over_relaxation_time_1e10_W_per_m_K2_s": {"300 K": 6.1, "600 K": 27}, "doping_at_that_power_factor_per_cm3": {"300 K": 1e+20, "600 K": 8e+20}, "seebeck_coefficient_at_that_power_factor_microvolt_per_K": {"300 K": 114, "600 K": 101}}, "gap_of_these_bands_eV": 0.39}, "ground_state": {"method": "r²SCAN+rVV10", "program": "dft", "energy_above_hull_meV_per_atom": 17, "magnetic_order": "none"}, "notes_on_the_results": {"notes": ["The undoped crystal's own electrons and holes change the coefficient by 10 μV/K or more up to 10¹⁸ per cm³ at 600 K and up to 10¹⁹ at 900 K, and the second set's often at heavier doping and lower temperature too. Those values, of which some even have their sign reversed, hang on the gap, and on giving electrons and holes the same relaxation time. r²SCAN usually makes a gap too narrow. HSE06 gives these bands a gap of 0.92 eV.", "The bands have a gap of 0.39 eV, against a gap of 0.48 eV without spin–orbit coupling.", "Within 0.3 eV of their top, the valence bands have maxima at Γ (one valley) and at Γ (one valley, 0.03 eV lower).", "The highest power factor is sought among the dopings of 10¹⁷ to 10²¹ per cm³ that give the coefficient the carriers' own sign, and leave the Fermi level within 0.5 eV of the gap. At 300, 600 and 900 K it is still rising at one of those limits. At 300 and 600 K its coefficient is under 100 μV/K in size, so the carriers' own conduction of heat would leave a poor thermoelectric.", "The remaining notes are on the crystal's structure and ground state.", "Only estimates put some other structures of this formula higher, so one may still be lower. They rest partly on a stored DFT result in the DFT code's r²SCAN, shifted by a fit to the scale of the DFT code's r²SCAN+rVV10, and partly on a structure that a learned potential relaxed, and DFT didn't.", "In r²SCAN+rVV10, a gap as narrow as this crystal's is often half the real one, or less."]}, "run_times": {"this_property": ["r²SCAN single point, 2 runs (8 atoms): 8 s (75 k-points) and 15 s (200 k-points) on 4 vCPUs (AMD EPYC).", "r²SCAN single point with band energies, 2 runs (8 atoms, 147 k-points): 8 s (bands at 3 k-points) and 23 s (bands at 70 k-points) on 4 vCPUs (AMD EPYC).", "r²SCAN+SOC single point with band energies, 4 runs (8 atoms, 5×5×5 k-mesh): from 15 s (bands at 16 k-points) to 37 s (bands at 27 k-points) on 16 vCPUs, summing to 1.7 min.", "BoltzTraP2, band interpolation and Boltzmann transport (8 atoms, 10 bands, 127 irreducible k-points): 8 s on 4 vCPUs (AMD EPYC).", "BoltzTraP2, band interpolation and search for valleys (8 atoms, 10 bands, 127 irreducible k-points): 8 s on 4 vCPUs (AMD EPYC).", "Together these used 32 vCPU-minutes."]}}